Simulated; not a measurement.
{"formula": "Ca2BrClF2", "space_group": "P4mm", "property": "lattice thermal conductivity", "of": {"temperature_K": 300}, "method": {"name": "the phonons' Boltzmann equation with three-phonon, four-phonon and isotope scattering, and wave-like tunnelling between branches, on forces from r²SCAN+rVV10", "program": "The DFT code, phono3py 4.13 and FourPhonon 1.3, with our own scripts for the force constants", "known_error": "In our test of r²SCAN near 300 K on 44 crystals that are bonded in three dimensions, it lay typically 13% above single crystals' measured values and 50% above polycrystals', and one in ten was off by a factor of 2."}, "notes": ["Br and Cl are ordered here on sites with like surroundings, over which a real sample may mix them at random. The conductivity is the ordered model's. Scattering by disorder is left out, so the disordered alloy's may be several times lower, above all where it mixes unlike masses.", "The conductivity is a mean over directions, for the perfect lattice as it is at 0 K, whether or not that survives to this temperature.", "The force constants were fitted to the forces in 156 randomly displaced supercells, with Born charges found by perturbation theory with r²SCAN.", "The strongest bonds set the cubic forces' share, which says little of a loosely held atom.", "The carriers' medians are weighted by the heat that each mode carries, and that of the free path needn't be the product of the other two. These medians follow whichever modes still carry the heat, so more scattering can raise them.", "The carriers' speed along a direction is only its part that way, and the figures that name no direction are of the mean.", "Branches are counted from the lowest at each wavevector.", "The phonons' mesh has 2,025 wavevectors, and a listed mode's share of the heat is that of all its equivalent wavevectors together. The modes nearest Γ also stand for the longer waves that the mesh misses, so their shares, and those of the lowest frequencies, depend on the mesh.", "Tunnelling between branches is in the conductivity, and is left out of the shares of the heat and of the medians.", "An element's sites are numbered in the order in which the structure lists them.", "Wavevectors q are in the reciprocal axes of the conventional cell.", "The remaining notes are on the crystal's structure and ground state.", "The gap of a halide in r²SCAN+rVV10 is typically 25 to 35% too narrow, by our tests."], "caution": "The crystal's structure or ground state is in some doubt; see the notes after the results.", "values": {"conductivity_W_per_m_K": 3.4, "conductivity_by_axis_W_per_m_K": {"a": 4.3, "b": 4.3, "c": 1.6}, "isotopically_pure_conductivity_W_per_m_K": 3.5, "conductivity_in_100_nm_grains_W_per_m_K": 2.9, "conductivity_by_axis_within_one_100_nm_grain_W_per_m_K": {"a": 3.7, "b": 3.7, "c": 1.3}, "frequency_below_which_heat_is_carried_in_100_nm_grains_cm-1": {"50%": 86, "90%": 259}, "percent_of_heat_by_the_lowest_three_branches_in_100_nm_grains": 60, "lattice_thermal_diffusivity_mm2_per_s": 1.7, "isochoric_heat_capacity_MJ_per_m3_K": 2.07, "heat_carriers": {"median_free_path_nm": 8.4, "median_speed_km_per_s": 2.6, "median_lifetime_ps": 3.4, "percent_of_heat_capacity_that_carries_half_the_heat": 3.4}, "heat_carriers_along_the_best_direction": {"median_speed_km_per_s": 2.0, "median_lifetime_ps": 3.3, "percent_of_heat_capacity_that_carries_half_the_heat": 2.6}, "heat_carriers_along_the_worst_direction": {"median_speed_km_per_s": 1.6, "median_lifetime_ps": 4.4, "percent_of_heat_capacity_that_carries_half_the_heat": 1.0}, "frequency_below_which_heat_is_carried_cm-1": {"50%": 75, "90%": 246}, "percent_of_heat_by_frequency_cm-1": {"0 to 50": 31, "50 to 100": 33, "100 to 150": 14, "150 to 200": 7, "200 to 250": 5, "250 to 300": 5, "300 to 350": 4, "over 350": 1}, "percent_of_heat_by_branch": {"1": 26, "2": 20, "3": 21, "4": 4, "5": 4, "6": 4, "7 to 18": 21}, "modes_that_carry_the_most_heat": [{"branch": 3, "at": "q = (1/15, 0, 0)", "equivalent_wavevectors": 4, "frequency_cm-1": 32, "speed_km_per_s": 5.5, "lifetime_ps": 29, "percent_of_heat": 3.9}, {"branch": 3, "at": "q = (1/15, 0, 1/9)", "equivalent_wavevectors": 8, "frequency_cm-1": 39, "speed_km_per_s": 5.2, "lifetime_ps": 12, "percent_of_heat": 2.4}, {"branch": 1, "at": "q = (1/15, 0, 1/9)", "equivalent_wavevectors": 8, "frequency_cm-1": 16, "speed_km_per_s": 2.5, "lifetime_ps": 38, "percent_of_heat": 1.8}, {"branch": 3, "at": "q = (0, 0, 1/9)", "equivalent_wavevectors": 2, "frequency_cm-1": 16, "speed_km_per_s": 3.2, "lifetime_ps": 75, "percent_of_heat": 1.4}, {"branch": 2, "at": "q = (1/15, 0, 0)", "equivalent_wavevectors": 4, "frequency_cm-1": 18, "speed_km_per_s": 3.1, "lifetime_ps": 29, "percent_of_heat": 1.3}, {"branch": 2, "at": "q = (1/15, 1/15, 0)", "equivalent_wavevectors": 4, "frequency_cm-1": 27, "speed_km_per_s": 3.2, "lifetime_ps": 32, "percent_of_heat": 1.3}, {"branch": 3, "at": "q = (1/15, 1/15, 1/9)", "equivalent_wavevectors": 8, "frequency_cm-1": 50, "speed_km_per_s": 5.0, "lifetime_ps": 7.7, "percent_of_heat": 1.2}, {"branch": 2, "at": "q = (1/15, 0, 1/9)", "equivalent_wavevectors": 8, "frequency_cm-1": 24, "speed_km_per_s": 3.1, "lifetime_ps": 17, "percent_of_heat": 1.2}], "heat_capacity_weighted_anharmonic_linewidth_percent_of_frequency": 2.5, "cubic_forces_at_classical_thermal_displacements_percent_of_harmonic": 17, "four_phonon_percent_of_heat_carrying_phonons_scattering": 9, "tunnelling_percent_of_conductivity": 6}, "structure": {"cell": {"a": 3.849, "c": 7.374}, "sites": [["Ca", "1a", 0, 0, 0], ["Ca", "1b", 0.5, 0.5, 0.3581], ["Br", "1a", 0, 0, 0.5437], ["Cl", "1b", 0.5, 0.5, 0.8558], ["F", "2c", 0.5, 0, 0.1845]], "relaxed_in": "r²SCAN+rVV10", "starting_structure": "a calculated one, made by putting other elements into a structure from the Materials Project or the Crystallography Open Database and relaxing it with the learned potential PET-OMat"}, "ground_state": {"method": "r²SCAN+rVV10", "program": "dft", "energy_above_hull_meV_per_atom": 6, "magnetic_order": "none"}, "notes_on_the_results": {"notes": ["The conductivity would be 10% higher without four-phonon scattering, and 3% lower in the relaxation-time approximation.", "Our own correction for the longest sound waves, which phono3py's mesh samples poorly, gives 7% of the conductivity.", "The grains' walls are taken to scatter every phonon. The conductivity in grains includes 0.22 W/(m K) of tunnelling, which was calculated again with the walls' scattering added to the modes' widths. The values by axis within one grain include tunnelling.", "Tunnelling isn't calculated again for the mean values without four-phonon scattering and with one isotope of each element, but is held at 0.22 W/(m K).", "By the fitted force constants, the lowest optical mode at Γ is 110 cm⁻¹, moving the atoms mostly perpendicular to c, with 60% of its kinetic energy on Br and 25% on Ca (24% on Ca1); and the lowest mode of the waves that double the cell, at Z, is 55 cm⁻¹, moving the atoms mostly along c, with 43% of its kinetic energy on Ca (23% on Ca2 and 21% on Ca1), 24% on Br, 20% on F and 12% on Cl. A mode can be low because its atoms are heavy, so these shares needn't show which atom is held most loosely.", "A separate calculation of its harmonic spectrum, by frozen waves, found no imaginary mode at its own wavevectors.", "The remaining notes are on the crystal's structure and ground state.", "The crystal's strongest bonds, judged by their lengths, formed layers before its relaxation, and now form a three-dimensional network."]}, "run_times": {"this_property": ["Drawing of randomly displaced supercells: 1 s on 4 vCPUs (AMD EPYC).", "r²SCAN+rVV10 single point, 154 runs: from 8 s (18 atoms, 12 k-points) to 28 s (30 atoms, 8 k-points) on 4 vCPUs (Intel Xeon), summing to 44 min.", "r²SCAN+rVV10 single point, 6 runs (30 atoms, 12 k-points): 4 to 12 s each on 16 vCPUs, summing to 39 s.", "r²SCAN DFPT permittivity and Born charges with their ground state (6 atoms, 72 k-points, further k-points of its own for the field's response): 18 s on 4 vCPUs (Intel Xeon).", "phono3py and FourPhonon, phonon Boltzmann transport with three-phonon scattering and randomly sampled four-phonon processes, after a fit of force constants to given forces (6 atoms, 2,025 three-phonon q-points): 4.1 min on 16 vCPUs (AMD EPYC).", "Together these used 4.2 vCPU-hours."]}}